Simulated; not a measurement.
{"formula": "KNaPu2Br8", "space_group": "P2/m", "property": "Bader charges", "method": {"name": "r²SCAN+U (U = 1 eV on Pu), with Bader's analysis of the density", "program": "our DFT code", "known_error": "In our tests on over 100 crystals, our DFT code's and VASP's mean charges of an element differed by 0.01 e in the median, and by about 0.3 e at most, in perchlorates, where our DFT code's match a calculation with all the electrons."}, "notes": ["A Bader charge is not an oxidation state: in a salt it's usually smaller, and in an alloy it also counts how the atoms share the space.", "Our own script averages the atoms' charges, and gives any maximum of the density on a bond between two like atoms of a non-metal or metalloid to those atoms.", "The values leave out spin–orbit coupling.", "The remaining notes are on the crystal's structure and ground state.", "With spin–orbit coupling a gap in r²SCAN+U is usually too narrow, so it needn't be nearer the real one than the gap without.", "r²SCAN+U can choose the wrong magnetic order, or give one to a crystal that really has none."], "caution": "The crystal's structure or ground state is in some doubt; see the notes after the results.", "values": {"mean_charges_e": {"K": 0.85, "Na": 0.89, "Pu": 1.97, "Br": -0.71}, "mean_basin_volumes_Å3": {"K": 21.8, "Na": 10.3, "Pu": 22.0, "Br": 44.0}}, "structure": {"cell": {"a": 6.836, "b": 8.997, "c": 7.158, "beta": 93.16}, "sites": [["K", "1a", 0, 0, 0], ["Na", "1b", 0, 0.5, 0], ["Pu", "2l", 0.5, 0.2549, 0.5], ["Br", "2m", 0.2773, 0, 0.636], ["Br", "2n", 0.2715, 0.5, 0.6489], ["Br", "4o", 0.2532, 0.2681, 0.1707]], "relaxed_in": "r²SCAN+U (U = 1 eV on Pu)", "starting_structure": "a calculated one from the Alexandria database"}, "ground_state": {"method": "r²SCAN+U", "program": "our DFT code", "energy_above_hull_meV_per_atom": 38, "magnetic_order": "antiferromagnetic", "kind_of_order_is_decided_in_this_method": false}, "notes_on_the_results": {"notes": ["The basins leave out 3% of the cell, where the density is under 0.001 electrons per bohr³.", "The remaining notes are on the crystal's structure and ground state.", "The ground state's moments on plutonium are the spins alone, without the orbital moments that spin–orbit coupling brings. The real moments on plutonium, and their order, may be quite different, or they may vanish.", "The magnetic order is undecided, since the lowest states are too close to rank with confidence.", "The gap depends on the order: in r²SCAN+U and on the same k-points, another state, with a net moment of 10.0 μB per formula unit, has a gap that is 0.25 eV narrower."]}, "run_times": {"this_property": ["Our DFT code, r²SCAN+U single point with Bader charges (12 atoms, 96 k-points, spin-polarised): 69 s on 16 vCPUs (Intel Xeon)."]}}